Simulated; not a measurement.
{"formula": "K3Np2ZrS6", "space_group": "C2/m", "property": "orbital make-up of the electronic states", "method": {"name": "r²SCAN+rVV10, with Löwdin's projections of the states", "program": "our DFT code", "known_error": "In our tests on 61 crystals, our DFT code and VASP agreed within 0.05 eV on a centre and 1 point on a share nine times in ten, but another choice of orbitals often changes a share by 10 to 60% of itself, and typically moves a centre by 0.1 eV, or by 0.3 for an early metal's d and 0.7 for a metal's p."}, "notes": ["Our DFT code projects the states on free atoms' orbitals, made orthogonal by Löwdin's method, and our own script averages over energy, so counts and shares are approximate.", "A shell's centre is the mean energy of the middle 80% of its filled states, over all its element's atoms, and its marks are the means around their 10% and 90% points. Its count includes its share of the bonds, so a formally empty shell has one too.", "Energies are from the Fermi level, and states are counted down to −12 eV, or −17 for K 3p, Np 6d, Zr 4d and S 3p. A shell may have gaps between its marks, so its centre is a mean and needn't be a level. Weight in a distant band can pull a mark far out, and the centre too.", "In reality the 5f states of Np are much changed by spin–orbit coupling and by correlation, which are left out, so their figures are only a rough guide.", "Densities of states are of both spins, and are converged to about 5%, except beside narrow peaks and in dips. Those at the Fermi level are averaged over about 0.1 eV, so beside a steep edge they take in its tail.", "The empty d shell of K isn't projected on, though those of Ca, Sr and Ba are. So the other atoms' figures take in part of that weight, and can read up to about a fifth higher than they would beside one of those three.", "The rest of the states lies in shells that aren't named, such as most elements' outer s, or in no orbital, as between the atoms. Most metals' empty p shells aren't projected on, so their neighbours' counts and shares take in part of that weight.", "The d shell of Np is wide enough to take in part of the neighbours' states, so its weight in the filled states and at the Fermi level can be too high.", "The remaining notes are on the crystal's structure and ground state.", "A partly filled 5f shell has several states in r²SCAN, and a calculation can end in one that is up to 0.1 eV per atom above the lowest, with another gap and another ranking of the magnetic orders. In our tests, r²SCAN's volumes for metals with moments on uranium, plutonium or americium ran from 6% too small to 15% too large.", "The ground state's moments on neptunium are the spins alone, without the orbital moments that spin–orbit coupling brings. The real moments on neptunium, and their order, may be quite different, and in many such metals they vanish.", "DFT can miss strong correlation in the 5f bands of neptunium, so the real states at the Fermi level may be quite different.", "r²SCAN+rVV10 can give a metal moments that are too large, or that the real one lacks, and can choose the wrong order."], "caution": "The crystal's structure or ground state is in some doubt; see the notes after the results.", "structure": {"cell": {"a": 6.97, "b": 11.973, "c": 7.646, "beta": 107.29}, "sites": [["K", "2a", 0, 0, 0], ["K", "4g", 0, 0.331, 0], ["Np", "4h", 0, 0.1697, 0.5], ["Zr", "2d", 0, 0.5, 0.5], ["S", "4i", 0.255, 0, 0.7042], ["S", "8j", 0.2291, 0.342, 0.707]], "relaxed_in": "r²SCAN+rVV10", "starting_structure": "a calculated one from the Alexandria database"}, "values": {"filled_shells": {"K 3p": {"electrons_per_atom": 6.0, "centre_eV": -15.2, "lower_mark_eV": -15.4, "upper_mark_eV": -14.8}, "Np 6d": {"electrons_per_atom": 2.0, "centre_eV": null, "lower_mark_eV": null, "upper_mark_eV": -2.3}, "Np 5f": {"electrons_per_atom": 4.2, "centre_eV": -1.16, "lower_mark_eV": -2.6, "upper_mark_eV": -0.8}, "Zr 4d": {"electrons_per_atom": 2.7, "centre_eV": null, "lower_mark_eV": null, "upper_mark_eV": -0.2}, "S 3p": {"electrons_per_atom": 4.8, "centre_eV": -4.04, "lower_mark_eV": -5.2, "upper_mark_eV": -3.1}}, "states_at_the_fermi_level_per_eV_per_atom": 0.3, "mean_states_per_eV_per_atom_in_ranges_from_the_fermi_level": {"−1.5 to 0 eV": 0.5, "−0.3 to 0 eV": 0.24, "0 to 0.3 eV": 0.24, "0 to 1.5 eV": 0.67}, "shares_at_the_fermi_level_percent": {"Zr 4d": 45, "Np 5f": 20, "Np 6d": 17, "S 3p": 10, "the rest": 8}, "states_at_the_fermi_level_per_eV_per_atom_of_its_element": {"Np 6d": 0.31, "Np 5f": 0.36, "Zr 4d": 1.61, "S 3p": 0.06}}, "ground_state": {"method": "r²SCAN+rVV10", "program": "our DFT code", "energy_above_hull_meV_per_atom": 23, "magnetic_order": "antiferromagnetic", "kind_of_order_is_decided_in_this_method": false}, "notes_on_the_results": {"notes": ["Part of Np 6d lies far down, among the s bands, which pull its lower mark down to −13.7 eV, and can pull its centre too, which comes out at −5.60 eV, so neither is given as a value.", "Part of Zr 4d lies far down, among the s bands, which pull its lower mark down to −9.4 eV, and can pull its centre too, which comes out at −3.86 eV, so neither is given as a value.", "Within 1.5 eV of the Fermi level the density of states, per eV and atom and averaged over about 0.1 eV, is highest (1.63) at −1.15 eV. It stays above half of that from −1.28 to −0.93 eV. Unaveraged, it is under 0.002, as in a gap or a very light band, from about −2.78 to −1.43 eV.", "The remaining notes are on the crystal's structure and ground state.", "The magnetic order is undecided, since the lowest states are too close to rank with confidence."]}, "run_times": {"this_property": ["Our DFT code, r²SCAN+rVV10 single point with density of states (24 atoms, 108 k-points, 605-point k-mesh for the density of states, spin-polarised): 15 min on 16 vCPUs (Intel Xeon)."]}}